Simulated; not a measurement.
{"material": "amorphous As₂₃Se₄₂Te₃₅", "family": "selector and phase-change alloys", "design": {"base": "Se", "second": "As", "second_percent": 23, "third": "Te", "third_percent": 35, "fourth": null, "fourth_percent": 0}, "nominal_atomic_percent": {"As": 23.0, "Se": 42.0, "Te": 35.0}, "method": "One cell of this glass, which learned potentials quenched from the melt and DFT then relaxed. One cell's values scatter about the glass's. The melts were cooled under a load, which was chosen to bring six trial glasses near their measured densities. So fast a quench leaves more disorder than a real glass has, and the composition may really crystallise or unmix. VASP then calculated the cells in r²SCAN+rVV10 at one k-point, without spin. A cell counts as relaxed if no force is over 0.15 eV/Å. A learned potential proposes how the ions follow a strain or a field, and directions in which it slides are pinned. That can leave one cell's modulus a fifth too high. The moduli are Voigt's averages, an upper bound. Neighbours are counted within 0.4 Å of the sum of their covalent radii but not across four-membered rings, and their means are over the atoms. The mean bond length averages each kind of bond's median. The formation energy is from the elements' crystals and molecules, whose runs had their own cutoff and k-meshes, with no correction. The electrons' responses are plain r²SCAN's. The spectrum is of independent electrons on a finer mesh, with the empty bands raised by HSE06's shift. Tauc's line is fitted where α is 100,000 to 400,000 per cm. The index is at 1550 nm, from that spectrum alone. The index leaves out the defects' absorption, below the Tauc gap or under 0.25 eV in r²SCAN. A nearly gapless cell's index can be a fifth from the others'.", "check_against_measurements": {"summary": "Against measurements on chalcogenide films and glasses, this method's mean error, and its root-mean-square error in a change, were: density 3% low and 4% (32 cases, and 1 with no value); Young's modulus 14% low and 20% (32 cases); index 7% high and 11% (18 cases); dielectric constant κ 4% high and 24% (8 cases, and 2 with no value); Tauc gap 22% low and 29% (27 cases). Over amorphous materials of all sorts, they were 1% high and 2% for 50 bond lengths, and 1% high and 13% for 53 coordination numbers. Between like materials the Tauc gap did no better than predicting no change. There were too few cases to judge dielectric constant κ. No formation energy or thermal conductivity was compared.", "properties": {"density": {"bar": "met", "least_change_taken_as_resolved": "10%"}, "Young's modulus": {"bar": "missed, with an error in a change of 20%, against a bar of 13% and 44% for predicting no change", "least_change_taken_as_resolved": "22%"}, "refractive index": {"bar": "missed, with an error in a change of 11%, against a bar of 3.5% and 22% for predicting no change", "least_change_taken_as_resolved": "13%"}, "mean bond length": {"bar": "missed, with an error in a change of 2.7% among films, against a bar of 2% and 22% for predicting no change", "least_change_taken_as_resolved": "4%"}, "mean coordination number": {"bar": "missed, with an error in a change of 13% (15% among films), against a bar of 10% and 69% for predicting no change", "least_change_taken_as_resolved": "17%"}}, "failed": {"Tauc gap, between like materials": "an error in a change of 29%, against a bar of 9% and 24% for predicting no change"}}, "atoms_in_the_cell": {"As": 22, "Se": 41, "Te": 34}, "density_g_per_cm3": 4.95, "youngs_modulus_gpa": 16.511, "mean_coordination": 2.309, "mean_bond_length_angstrom": 2.556, "formation_energy_ev_per_atom": 0.035, "refractive_index": 3.596, "tauc_gap_ev": 0.86, "bulk_modulus_gpa": 13.656, "shear_modulus_gpa": 6.358, "hse06_gap_between_levels_at_gamma_ev": 0.997, "failures": ["It gave no response to a field. Its ε∞ was very uneven or far too large, as a level in the gap can make it, and is left out."], "structure_from_the_learned_potential": {"cubic_cell_side_angstrom": 14.451, "positions_angstrom": {"As": [[11.651, 1.325, 5.824], [10.366, 9.586, 5.599], [5.516, 1.565, 8.843], [14.091, 4.558, 4.287], [1.798, 10.144, 8.986], [3.76, 10.657, 3.853], [2.897, 13.728, 2.234], [2.883, 12.783, 10.962], [6.181, 8.639, 9.865], [5.306, 4.867, 11.296], [13.089, 7.413, 5.864], [4.246, 6.337, 4.073], [1.2, 10.703, 1.082], [12.796, 9.674, 8.615], [9.476, 10.695, 2.334], [5.46, 13.443, 8.845], [0.402, 7.843, 13.213], [5.791, 7.153, 13.965], [13.162, 14.348, 13.907], [9.924, 2.016, 2.129], [7.823, 10.001, 13.081], [1.959, 4.646, 11.825]], "Se": [[1.34, 10.302, 3.459], [3.417, 6.456, 11.293], [0.68, 5.49, 13.67], [14.096, 1.924, 0.406], [9.471, 0.55, 3.905], [4.27, 1.251, 2.131], [12.757, 13.176, 1.567], [4.973, 3.891, 13.48], [2.952, 13.084, 8.568], [11.269, 7.827, 8.589], [5.514, 9.51, 13.461], [2.258, 13.616, 14.196], [7.339, 11.788, 2.647], [7.692, 12.271, 13.761], [5.451, 10.075, 7.988], [6.866, 1.988, 10.785], [11.059, 1.028, 13.513], [10.093, 4.332, 3.207], [10.702, 11.534, 4.189], [4.301, 11.793, 1.792], [0.208, 4.702, 10.076], [12.928, 1.558, 3.8], [13.807, 9.679, 6.379], [2.134, 1.891, 7.753], [5.56, 14.022, 5.821], [5.318, 13.043, 11.256], [7.698, 2.245, 1.312], [0.146, 8.521, 9.767], [7.028, 6.448, 11.998], [2.915, 10.332, 11.074], [7.856, 10.203, 10.592], [12.497, 13.726, 6.85], [2.155, 8.684, 0.234], [11.34, 7.847, 4.243], [2.887, 5.75, 2.146], [0.493, 6.846, 4.425], [11.846, 4.701, 7.06], [13.14, 7.736, 0.405], [13.093, 2.703, 7.332], [6.324, 5.156, 3.675], [7.652, 7.149, 1.059]], "Te": [[12.961, 10.36, 0.952], [12.365, 5.06, 2.315], [5.231, 1.357, 12.733], [9.99, 7.09, 14.392], [7.679, 6.876, 8.503], [1.941, 1.612, 13.745], [3.282, 1.989, 10.094], [10.084, 12.616, 0.576], [14.218, 12.544, 9.936], [0.823, 0.727, 4.589], [4.994, 8.351, 2.63], [0.955, 6.012, 8.071], [10.77, 4.668, 10.842], [14.107, 0.715, 10.683], [11.595, 1.253, 9.611], [8.508, 0.577, 7.133], [8.045, 8.65, 4.793], [8.43, 12.993, 8.911], [10.439, 4.456, 13.555], [14.134, 12.719, 5.138], [10.043, 14.209, 11.423], [8.887, 2.939, 8.775], [9.488, 4.08, 6.172], [3.233, 13.167, 5.328], [13.471, 11.234, 12.396], [5.401, 5.524, 7.617], [6.177, 3.513, 5.619], [1.574, 3.656, 2.7], [2.422, 4.073, 6.528], [6.883, 11.143, 5.102], [3.494, 8.49, 7.609], [10.941, 10.556, 11.537], [6.644, 0.914, 3.342], [10.951, 7.691, 11.196]]}}, "structure_relaxed_by_dft": {"cubic_cell_side_angstrom": 14.572, "positions_angstrom": {"As": [[11.724, 1.354, 6.014], [10.974, 10.077, 5.574], [5.618, 2.13, 8.969], [14.153, 4.691, 4.036], [2.172, 10.041, 8.992], [3.489, 10.694, 3.864], [2.606, 13.601, 2.301], [3.145, 12.86, 10.741], [6.403, 8.422, 10.298], [4.868, 4.743, 11.805], [13.408, 7.495, 5.785], [4.123, 6.454, 4.422], [1.132, 10.424, 0.858], [13.244, 9.903, 8.493], [9.543, 10.901, 2.422], [5.952, 13.823, 9.276], [0.252, 7.621, 13.212], [5.6, 7.171, 14.454], [13.364, 14.444, 14.116], [9.937, 2.691, 2.009], [7.88, 10.021, 13.49], [1.497, 4.435, 12.014]], "Se": [[1.135, 10.406, 3.281], [2.978, 6.288, 11.821], [14.553, 5.256, 13.687], [14.423, 1.909, 0.397], [9.159, 0.994, 3.626], [3.733, 1.003, 1.497], [12.992, 13.272, 1.61], [4.654, 3.657, 13.97], [3.933, 12.787, 8.421], [11.528, 8.235, 8.485], [5.562, 9.523, 13.822], [1.814, 13.306, 13.837], [7.358, 11.906, 2.805], [7.737, 12.368, 13.964], [5.934, 9.38, 8.113], [6.941, 2.187, 11.003], [11.277, 1.194, 13.829], [10.299, 4.84, 3.111], [10.965, 11.95, 4.035], [4.216, 11.834, 1.877], [14.534, 4.78, 10.103], [12.587, 1.487, 3.812], [14.407, 9.623, 6.36], [2.202, 1.874, 7.854], [5.756, 14.471, 5.438], [5.621, 13.133, 11.522], [7.688, 3.102, 1.239], [0.326, 8.724, 9.887], [6.613, 6.251, 12.469], [3.159, 10.452, 11.138], [8.072, 10.014, 11.009], [13.001, 14.134, 7.156], [1.522, 8.085, 0.647], [11.787, 8.297, 4.152], [3.246, 5.576, 2.344], [0.615, 6.861, 4.272], [11.596, 4.805, 7.256], [12.671, 8.069, 14.132], [13.116, 2.951, 7.207], [6.411, 5.628, 4.398], [7.616, 6.982, 1.2]], "Te": [[12.989, 10.662, 0.587], [12.538, 5.199, 1.979], [5.359, 1.308, 12.86], [9.524, 7.178, 14.1], [7.898, 6.394, 9.12], [2.124, 1.186, 13.907], [3.311, 1.862, 10.201], [10.098, 12.676, 0.536], [0.206, 12.857, 9.811], [0.593, 0.965, 4.417], [4.956, 8.556, 3.093], [1.012, 6.129, 8.281], [10.01, 4.912, 10.464], [14.381, 0.796, 10.935], [11.92, 1.434, 9.893], [8.71, 14.215, 6.637], [8.58, 9.069, 5.282], [8.287, 12.601, 8.839], [9.955, 4.569, 13.213], [14.303, 13.041, 5.262], [10.348, 0.047, 11.758], [8.916, 2.006, 8.316], [9.378, 3.893, 6.336], [3.257, 14.082, 4.88], [13.831, 11.596, 12.318], [5.328, 4.907, 8.342], [6.068, 3.277, 5.33], [1.721, 3.614, 2.853], [2.718, 4.169, 6.906], [7.197, 11.469, 5.325], [3.742, 8.022, 8.158], [11.359, 10.807, 11.466], [6.673, 1.502, 3.093], [11.749, 8.069, 11.179]]}}, "run_times": ["melt and quench on a learned NEP in LAMMPS, and an anneal on PET-MAD-S 1.6, 6 runs (97 to 103 atoms): 659 to 716 s each on 4 vCPUs (Intel Xeon).", "r²SCAN+rVV10 relaxation in VASP, 6 runs (97 to 103 atoms): 674 to 3,077 s each on 16 vCPUs (AMD EPYC).", "r²SCAN response to a field in VASP, 2 runs (97 to 103 atoms): 2,668 to 5,653 s each on 16 vCPUs (AMD EPYC).", "r²SCAN+rVV10 force constants in VASP, 2 runs (97 to 103 atoms): 630 to 1,060 s each on 16 vCPUs (AMD EPYC).", "r²SCAN+rVV10 elastic constants in VASP, 6 runs (97 to 103 atoms): 956 to 2,371 s each on 16 vCPUs (AMD EPYC).", "HSE06 levels in VASP, 4 runs (97 to 103 atoms): 215 to 267 s each on 16 vCPUs (AMD EPYC, Intel Xeon).", "r²SCAN optical spectrum in VASP, 4 runs (97 to 103 atoms): 507 to 1,083 s each on 16 vCPUs (AMD EPYC, Intel Xeon).", "r²SCAN response to a field in VASP, with no result, 2 runs: 78 to 176 s each on 16 vCPUs (AMD EPYC, Intel Xeon)."]}